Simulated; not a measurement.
{"material": "Pnma IrGe(011) on P6₃/mmc Cr₂AlC(0001)", "family": "joints between two conductors", "design": {"substrate": "Cr2AlC", "film": "IrGe", "fit": 1}, "method": "One abrupt interface between two stoichiometric slabs in vacuum, at 0 K, with the film strained to the substrate. Indices are on the axes of each space group's standard setting. Each crystal was relaxed beforehand in r²SCAN+rVV10 in VASP. The learned potential PET-MAD ranked its faces and endings, and with D3 chose the arrangement, and but for magnetic metals and some other magnets set the film's thinning and inner displacements and each slab's far face, which DFT holds as they are. r²SCAN+rVV10 in our DFT code (PAW, 480 eV, dipole correction) relaxed up to 6 Å on each side of the interface, and the same atoms of each slab alone, for up to three pairs of endings. The values are those of the pair with the highest work of separation less the cost of its two cuts, which is the potential's less what the bare slabs gain in DFT.", "check_against_measurements": {"summary": "The works were compared with published values for 30 pairs. The 6 pairs of solid elements, whose values rest on estimated surface energies, were 0.27 J/m² off (root mean square), but the 24 of a metal on a carbide, nitride or boride, mostly measured as liquid drops and then raised by 28% (the median by which the solid metals' calculated surface energies exceed their liquids' measured surface tensions), were 1.3 J/m² too high on average, and their differences hardly beat predicting none (1.15 against 1.26 J/m²). The work functions of 41 faces, nearly all of elements, were 0.31 eV off, and 0.11 eV too low on average. Works between other compounds, and the distance, are unchecked. About a fifth of the library was added after this comparison: most of its magnets, ordered alloys and semimetals, every crystal of over 24 atoms, and those with Pr, Nd or a noble gas.", "properties": {"work of separation": {"bar": "missed, with an error in a change of 1.18 J/m², against a bar of 0.45 and 1.44 for predicting no change", "least_change_taken_as_resolved": "1.45 J/m²"}, "contact potential": {"bar": "missed, with an error in a change of 0.41 eV, against a bar of 0.30 and 0.82 for predicting no change", "least_change_taken_as_resolved": "0.45 eV"}}}, "warnings": ["Cr₂AlC is taken to have no magnetic order, and so has no spin here, whether or not r²SCAN would give it a moment.", "Nothing tests how far the two crystals would react in time, or whether this interface could be grown. Other faces, endings or oxygen contents can give very different values."], "substrate": {"formula": "Cr2AlC", "space_group": "P6_3/mmc", "lattice_lengths_A": [2.824, 2.824, 12.603], "face": "(0001)", "cells_in_the_ending": 1, "outer_planes_before_relaxing": "Cr, C at 1.1 Å, Cr at 2.1 Å", "on_the_relaxed_bare_face": "each element's outermost atom lies at a depth of 0.0 Å for Cr, 1.0 Å for C and 4.2 Å for Al", "bare_work_function_eV": 4.73}, "film": {"formula": "IrGe", "space_group": "Pnma", "lattice_lengths_A": [5.56, 3.551, 6.255], "face": "(011)", "cells_in_the_ending": 1, "outer_planes_before_relaxing": "Ge₂, Ir₄ at 1.0 Å, Ge₂ at 2.0 Å", "on_the_relaxed_bare_face": "each element's outermost atom lies at a depth of 0.0 Å for Ge and 0.7 Å for Ir", "note": "The lattice lengths are the unstrained crystal's, and the bare levels the strained film's.", "bare_work_function_eV": 4.83}, "fit": "2 cells of IrGe(011) on 12 of Cr₂AlC(0001), with [100] along [11-20], in 82.9 Å² and 160 atoms; the film is strained by +2.0% and +1.6% in the plane and −1.5% along its normal", "values": {"work_of_separation_J_per_m2": 4.04, "shortest_distance_across_A": 2.28, "contact_potential_eV": 0.1}, "standard_errors": {}, "definitions": {"work_of_separation_J_per_m2": "The energy to part the interface into two relaxed slabs, with the film still strained.", "shortest_distance_across_A": "The shortest distance between an atom of the substrate and one of the film.", "contact_potential_eV": "The film's work function less the substrate's, on the bare faces that join."}, "search": ["the learned potential PET-MAD, with D3's dispersion, relaxed 32 placings of 2 pairs of endings, and has a work of separation of 3.96 J/m² for this one", "Cr₂AlC ends, before relaxing and in one cell of its face, in Cr, C at 1.1 Å, Cr at 2.1 Å", "IrGe ends, before relaxing and in one cell of its face, in Ge₂, Ir₄ at 1.0 Å, Ge₂ at 2.0 Å"], "other_endings": ["in the same DFT with Cr₂AlC ending in Al, Cr at 2.1 Å, which ranks 0.84 J/m² behind: contact potential +0.33 eV and work of separation 3.17 J/m², with a bare work function of 4.50 eV for Cr₂AlC and Ge–Al nearest across (its joined cell's furthest atom, of Ir, moved 0.83 Å)"], "bonding": "shortest distance across 2.28 Å (Ge–Cr, the film's atom first); contacts within 1.17 times their covalent radii and 0.7 Å of both atoms' shortest: Ge–Cr 13.3 per nm² at 2.28–2.95 Å, Ir–Cr 20.5 per nm² at 2.60–3.20 Å", "structure": {"cell_A": [[-5.648, 0.0, 0.0], [0.0, -14.675, 0.0], [0.0, 0.0, 38.4]], "symbols": "Al Cr C Cr Al Cr C Cr Al Cr C Cr Al Cr C Cr Al Cr C Cr Al Cr C Cr Al Cr C Cr Al Cr C Cr Al Cr C Cr Al Cr C Cr Al Cr C Cr Al Cr C Cr Al Cr C Cr Al Cr C Cr Al Cr C Cr Al Cr C Cr Al Cr C Cr Al Cr C Cr Al Cr C Cr Al Cr C Cr Al Cr C Cr Al Cr C Cr Al Cr C Cr Al Cr C Cr Ge Ge Ir Ir Ir Ir Ge Ge Ge Ge Ir Ir Ir Ir Ge Ge Ge Ge Ir Ir Ir Ir Ge Ge Ge Ge Ir Ir Ir Ir Ge Ge Ge Ge Ir Ir Ir Ir Ge Ge Ge Ge Ir Ir Ir Ir Ge Ge Ge Ge Ir Ir Ir Ir Ge Ge Ge Ge Ir Ir Ir Ir Ge Ge", "substrate_atoms": 96, "positions_from_the_learned_potential_A": [[-4.24, -10.59, 7.68], [-2.82, -11.41, 9.86], [-4.24, -12.23, 10.91], [-4.24, -10.6, 12.0], [-2.82, -11.41, 14.08], [-4.25, -10.63, 16.17], [-4.27, -12.24, 17.26], [-2.88, -11.41, 18.35], [-1.42, -10.59, 7.68], [-0.0, -11.41, 9.86], [-1.41, -12.23, 10.91], [-1.41, -10.6, 12.0], [-0.01, -11.42, 14.08], [-1.39, -10.63, 16.2], [-1.42, -12.22, 17.3], [-5.62, -11.44, 18.4], [-2.83, -8.15, 7.68], [-1.41, -8.97, 9.86], [-2.82, -9.78, 10.91], [-2.82, -8.15, 12.0], [-1.4, -8.97, 14.08], [-2.81, -8.17, 16.13], [-2.81, -9.8, 17.19], [-1.41, -8.9, 18.21], [-4.24, -5.7, 7.68], [-2.82, -6.52, 9.86], [-4.24, -7.33, 10.91], [-4.24, -5.7, 12.0], [-2.82, -6.5, 14.1], [-4.25, -5.68, 16.26], [-4.22, -7.35, 17.26], [-2.73, -6.62, 18.21], [-0.0, -8.15, 7.68], [-4.24, -8.97, 9.86], [-0.0, -9.78, 10.91], [-5.65, -8.15, 12.0], [-4.23, -8.97, 14.07], [-5.58, -8.18, 16.16], [-5.65, -9.82, 17.3], [-4.21, -9.02, 18.26], [-1.42, -5.7, 7.68], [-0.0, -6.52, 9.86], [-1.41, -7.33, 10.91], [-1.41, -5.7, 12.0], [-5.64, -6.51, 14.1], [-1.35, -5.65, 16.23], [-1.33, -7.33, 17.13], [-0.0, -6.67, 18.43], [-2.83, -3.26, 7.68], [-1.41, -4.07, 9.86], [-2.82, -4.89, 10.91], [-2.82, -3.26, 12.0], [-1.41, -4.06, 14.12], [-2.85, -3.25, 16.26], [-2.81, -4.89, 17.33], [-1.43, -4.07, 18.4], [-4.24, -0.81, 7.68], [-2.82, -1.63, 9.86], [-4.24, -2.44, 10.91], [-4.24, -0.81, 12.0], [-2.84, -1.65, 14.09], [-4.28, -0.87, 16.16], [-4.27, -2.44, 17.36], [-2.85, -1.51, 18.26], [-0.0, -3.26, 7.68], [-4.24, -4.07, 9.86], [-0.0, -4.89, 10.91], [-5.65, -3.26, 12.0], [-4.25, -4.07, 14.12], [-0.0, -3.28, 16.3], [-5.63, -4.93, 17.45], [-4.21, -4.08, 18.44], [-1.42, -0.81, 7.68], [-0.0, -1.63, 9.86], [-1.41, -2.44, 10.91], [-1.41, -0.81, 12.0], [-0.01, -1.65, 14.09], [-1.44, -0.85, 16.16], [-1.42, -2.44, 17.32], [-0.03, -1.51, 18.4], [-2.83, -13.04, 7.68], [-1.41, -13.86, 9.86], [-2.82, -14.67, 10.91], [-2.82, -13.04, 12.0], [-1.42, -13.86, 14.09], [-2.83, -12.98, 16.17], [-2.83, -14.62, 17.14], [-1.44, -13.86, 18.3], [-0.0, -13.04, 7.68], [-4.24, -13.86, 9.86], [-0.0, -14.67, 10.91], [-5.65, -13.04, 12.0], [-4.25, -13.86, 14.09], [-0.03, -13.03, 16.18], [-0.06, -0.02, 17.19], [-4.27, -13.94, 18.18], [-0.46, -7.58, 30.72], [-5.37, -3.92, 30.72], [-1.52, -5.48, 30.02], [-4.31, -1.81, 30.02], [-1.45, -2.33, 29.85], [-4.38, -6.0, 29.85], [-2.63, -7.56, 29.06], [-3.21, -3.9, 29.06], [-0.37, -5.84, 27.9], [-5.45, -2.18, 27.9], [-1.49, -3.79, 27.07], [-4.34, -7.46, 27.07], [-1.53, -0.55, 26.84], [-4.3, -4.22, 26.84], [-2.58, -5.82, 25.97], [-3.24, -2.16, 25.98], [-0.41, -4.08, 24.9], [-5.41, -7.78, 24.89], [-1.5, -1.98, 24.07], [-4.37, -5.68, 24.09], [-1.55, -6.17, 23.72], [-4.33, -2.43, 23.81], [-2.63, -4.04, 23.1], [-3.22, -7.77, 22.92], [-0.39, -2.28, 21.9], [-5.46, -6.13, 21.94], [-1.5, -7.49, 20.55], [-4.35, -3.88, 21.21], [-1.45, -4.58, 20.99], [-4.31, -0.75, 20.54], [-2.53, -2.55, 20.29], [-3.45, -5.84, 20.25], [-0.46, -0.24, 30.72], [-5.37, -11.25, 30.72], [-1.52, -12.81, 30.02], [-4.31, -9.15, 30.02], [-1.45, -9.67, 29.85], [-4.38, -13.34, 29.85], [-2.63, -0.23, 29.06], [-3.21, -11.24, 29.06], [-0.37, -13.18, 27.9], [-5.45, -9.52, 27.9], [-1.49, -11.13, 27.07], [-4.34, -0.12, 27.07], [-1.53, -7.89, 26.84], [-4.3, -11.56, 26.84], [-2.58, -13.16, 25.97], [-3.24, -9.49, 25.98], [-0.4, -11.44, 24.87], [-5.41, -0.39, 24.89], [-1.47, -9.35, 24.04], [-4.35, -13.03, 23.98], [-1.52, -13.5, 23.71], [-4.3, -9.84, 23.74], [-2.58, -11.41, 22.96], [-3.23, -0.41, 22.87], [-0.39, -9.6, 21.84], [-5.43, -13.37, 21.78], [-1.42, -0.34, 20.7], [-4.37, -11.22, 20.75], [-1.43, -11.72, 20.71], [-4.42, -8.04, 20.72], [-2.59, -9.62, 20.19], [-3.16, -13.3, 20.16]], "relaxed_positions_A": [[-4.24, -10.59, 7.68], [-2.82, -11.41, 9.86], [-4.24, -12.23, 10.91], [-4.24, -10.6, 12.0], [-2.82, -11.41, 14.05], [-4.25, -10.62, 16.11], [-4.26, -12.23, 17.23], [-2.85, -11.39, 18.27], [-1.42, -10.59, 7.68], [-0.0, -11.41, 9.86], [-1.41, -12.23, 10.91], [-1.41, -10.6, 12.0], [-0.0, -11.42, 14.05], [-1.4, -10.62, 16.13], [-1.42, -12.22, 17.25], [-5.64, -11.39, 18.31], [-2.83, -8.15, 7.68], [-1.41, -8.97, 9.86], [-2.82, -9.78, 10.91], [-2.82, -8.15, 12.0], [-1.4, -8.97, 14.05], [-2.82, -8.16, 16.09], [-2.82, -9.79, 17.13], [-1.41, -8.91, 18.16], [-4.24, -5.7, 7.68], [-2.82, -6.52, 9.86], [-4.24, -7.33, 10.91], [-4.24, -5.7, 12.0], [-2.82, -6.49, 14.08], [-4.25, -5.68, 16.22], [-4.24, -7.36, 17.22], [-2.77, -6.64, 18.2], [-0.0, -8.15, 7.68], [-4.24, -8.97, 9.86], [-0.0, -9.78, 10.91], [-5.65, -8.15, 12.0], [-4.23, -8.97, 14.04], [-5.6, -8.16, 16.11], [-5.64, -9.81, 17.22], [-4.21, -9.03, 18.22], [-1.42, -5.7, 7.68], [-0.0, -6.52, 9.86], [-1.41, -7.33, 10.91], [-1.41, -5.7, 12.0], [-5.64, -6.5, 14.08], [-1.38, -5.66, 16.2], [-1.36, -7.34, 17.12], [-0.02, -6.64, 18.34], [-2.83, -3.26, 7.68], [-1.41, -4.07, 9.86], [-2.82, -4.89, 10.91], [-2.82, -3.26, 12.0], [-1.41, -4.06, 14.1], [-2.84, -3.26, 16.23], [-2.82, -4.9, 17.3], [-1.44, -4.08, 18.36], [-4.24, -0.81, 7.68], [-2.82, -1.63, 9.86], [-4.24, -2.44, 10.91], [-4.24, -0.81, 12.0], [-2.84, -1.65, 14.07], [-4.26, -0.85, 16.14], [-4.26, -2.44, 17.33], [-2.84, -1.52, 18.23], [-0.0, -3.26, 7.68], [-4.24, -4.07, 9.86], [-0.0, -4.89, 10.91], [-5.65, -3.26, 12.0], [-4.25, -4.07, 14.1], [-0.0, -3.27, 16.27], [-5.64, -4.91, 17.4], [-4.22, -4.07, 18.39], [-1.42, -0.81, 7.68], [-0.0, -1.63, 9.86], [-1.41, -2.44, 10.91], [-1.41, -0.81, 12.0], [-0.01, -1.66, 14.08], [-1.44, -0.83, 16.13], [-1.42, -2.45, 17.29], [-0.04, -1.51, 18.32], [-2.83, -13.04, 7.68], [-1.41, -13.86, 9.86], [-2.82, -14.67, 10.91], [-2.82, -13.04, 12.0], [-1.42, -13.86, 14.06], [-2.83, -13.0, 16.13], [-2.83, -14.62, 17.14], [-1.42, -13.85, 18.24], [-0.0, -13.04, 7.68], [-4.24, -13.86, 9.86], [-0.0, -14.67, 10.91], [-5.65, -13.04, 12.0], [-4.24, -13.86, 14.07], [-0.02, -13.03, 16.16], [-0.05, -0.02, 17.16], [-4.27, -13.92, 18.17], [-0.42, -7.58, 30.65], [-5.33, -3.92, 30.65], [-1.48, -5.48, 29.95], [-4.28, -1.81, 29.95], [-1.41, -2.33, 29.78], [-4.35, -6.0, 29.79], [-2.59, -7.56, 29.0], [-3.17, -3.9, 28.99], [-0.34, -5.84, 27.84], [-5.42, -2.18, 27.83], [-1.45, -3.79, 27.01], [-4.31, -7.46, 27.01], [-1.5, -0.55, 26.78], [-4.27, -4.22, 26.77], [-2.55, -5.82, 25.91], [-3.21, -2.16, 25.91], [-0.36, -4.05, 24.85], [-5.38, -7.77, 24.82], [-1.48, -1.93, 24.01], [-4.32, -5.66, 24.03], [-1.5, -6.16, 23.67], [-4.31, -2.39, 23.75], [-2.59, -4.01, 23.11], [-3.2, -7.76, 22.85], [-0.37, -2.27, 21.84], [-5.39, -6.13, 21.88], [-1.46, -7.48, 20.51], [-4.31, -3.86, 21.24], [-1.4, -4.57, 21.03], [-4.26, -0.78, 20.5], [-2.5, -2.57, 20.25], [-3.37, -5.77, 20.22], [-0.42, -0.24, 30.65], [-5.33, -11.25, 30.65], [-1.48, -12.81, 29.95], [-4.28, -9.15, 29.95], [-1.41, -9.67, 29.78], [-4.35, -13.34, 29.79], [-2.59, -0.23, 29.0], [-3.17, -11.24, 28.99], [-0.34, -13.18, 27.84], [-5.42, -9.52, 27.83], [-1.45, -11.13, 27.01], [-4.31, -0.12, 27.01], [-1.5, -7.89, 26.78], [-4.27, -11.56, 26.77], [-2.55, -13.16, 25.91], [-3.21, -9.49, 25.91], [-0.37, -11.42, 24.81], [-5.37, -0.35, 24.83], [-1.45, -9.33, 23.94], [-4.31, -12.99, 23.89], [-1.48, -13.48, 23.66], [-4.27, -9.84, 23.68], [-2.53, -11.38, 22.87], [-3.21, -0.38, 22.83], [-0.32, -9.57, 21.73], [-5.42, -13.35, 21.7], [-1.37, -0.34, 20.63], [-4.36, -11.25, 20.64], [-1.41, -11.7, 20.61], [-4.37, -7.97, 20.58], [-2.59, -9.61, 20.15], [-3.11, -13.33, 20.14]], "largest_force_eV_per_A": 0.027}, "run_times": ["structure search with the learned potential PET-MAD and D3 (160 atoms): 236 s on 16 vCPUs (AMD EPYC).", "r²SCAN+rVV10 relaxation of a slab in our DFT code, 5 runs (64 to 160 atoms): 111 to 802 s each on 16 vCPUs (AMD EPYC).", "r²SCAN+rVV10 single point of a slab in our DFT code, 5 runs (64 to 160 atoms): 48 to 349 s each on 16 vCPUs (AMD EPYC, Intel Xeon)."]}